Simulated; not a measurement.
{"formula": "LiCaPb", "space_group": "P-6m2", "property": "phonon-limited electrical resistivity", "method": {"name": "Harmonic phonons and their coupling to the electrons by linear response in PBEsol, with spin–orbit coupling, and then the Boltzmann equation, whose result our own script scales to the converged plasma energy", "program": "dft", "known_error": "In our tests on 16 heavy metals it gave 0.6 to 1.3 times the measured resistivities, and typically 0.85 times."}, "notes": ["The mesh of phonons stands for a supercell 15 Å wide. The electrons' smearing of 0.4 eV, with which the phonons were calculated, can hide a weak charge-density wave. For the sums over the Fermi surface, the phonons and their coupling were interpolated onto a much denser mesh.", "The resistivity that is given without an axis is the inverse of the conductivity's mean over directions, the mean free path is a mean too, and the plasma energy a root mean square.", "In our tests on 19 superconductors, which were without spin–orbit coupling, λ in PBEsol missed the value inferred from experiment by a factor of 1.4 on average.", "It's in PBEsol since we don't run r²SCAN's linear response with spin–orbit coupling."], "caution": "Some of these results are doubtful; see the notes after them.", "values": {"resistivity_300K_microohm_cm": 76, "resistivity_by_axis_300K_microohm_cm": {"a": 69, "c": 94}, "resistivity_rise_300K_percent_per_K": 0.36, "resistivity_77K_microohm_cm": 15, "resistivity_of_8nm_wire_along_best_of_three_axes_300K_microohm_cm": 110, "current_weighted_mean_free_path_300K_nm": 5.6, "drude_lifetime_300K_fs": 14, "electronic_thermal_conductivity_by_wiedemann_franz_300K_W_per_m_K": 9.6, "plasma_energy_eV": 2.1, "plasma_energy_by_axis_eV": {"a": 2.2, "c": 1.9}, "root_mean_square_fermi_speed_1e6_m_per_s": 0.37, "states_of_both_spins_at_fermi_level_per_eV_per_atom": 0.32, "electron_phonon_coupling_lambda": 0.28, "transport_electron_phonon_coupling": 0.3, "phonon_energy_below_which_half_of_the_transport_coupling_lies_meV": 8.6, "phonon_energy_below_which_half_of_the_resistivity_at_77K_lies_meV": 7.4}, "structure": {"cell": {"a": 4.946, "c": 10.957}, "sites": [["Li", "1a", 0, 0, 0], ["Li", "2h", "1/3", "2/3", 0.3039], ["Ca", "1f", "2/3", "1/3", 0.5], ["Ca", "2i", "2/3", "1/3", 0.1662], ["Pb", "1c", "1/3", "2/3", 0], ["Pb", "2g", 0, 0, 0.3478]], "relaxed_in": "r²SCAN", "starting_structure": "a measured one from the Crystallography Open Database"}, "ground_state": {"method": "r²SCAN", "program": "dft", "energy_above_hull_meV_per_atom": 0, "magnetic_order": "none"}, "notes_on_the_results": {"notes": ["The values aren't for the structure given, but for the one to which it relaxes again in PBEsol without spin–orbit coupling, where its volume is 2.9% smaller.", "In μΩ cm, the resistivity is 1207 times the transport coupling, λ_tr, over the square of the plasma energy in eV, times 0.97 for how fully 300 K excites the phonons, and times 1.00 for the rest: the current favours the states that scatter least, and the bands change within kT of the Fermi level. The rise with temperature and the value at 77 K are by Ziman's formula, which at 77 K lay 10 to 80% above the full Boltzmann equation in our tests.", "The wire is a square one along a, the best of three directions at right angles, whose walls scatter every electron diffusely. Wires in other directions may differ: in our two tests on cubic metals, they gave up to 7% more in NiAl, and about twice as much in ReO₃.", "The mean free path isn't scaled to the converged plasma energy, and its convergence with the mesh for the Fermi surface wasn't checked. With an eighth of the points on the mesh for the Fermi surface, the resistivity comes out 1% lower, and the wire's differs by 1%. The full mesh's density of states is within 3% of the converged one. The phonons' own mesh wasn't refined. At q = (0.5, 0, 0) and q = (0.5, 0, 0.5) in the reciprocal axes of the cell that is given, where a distortion would double the primitive cell, the phonons are merely interpolated, so an instability there could be missed."]}, "run_times": {"this_property": ["PBEsol single point, 2 runs (9 atoms): 5 s (75 k-points) and 20 s (500 k-points) on 4 vCPUs (Intel Xeon).", "PBEsol relaxation (9 atoms, 256 k-points, 5 steps): 27 s on 4 vCPUs (Intel Xeon).", "PBEsol+SOC DFPT electron–phonon coupling with its ground state, Boltzmann resistivity and Eliashberg equations (9 atoms, 144 k-points, 18-point q-mesh, 3,888-point fine k- and q-mesh): 32 min on 60 vCPUs (Intel Xeon).", "Together these used 32 vCPU-hours."]}}